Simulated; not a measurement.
{"material": "amorphous SiO₂/largely crystalline HfO₂ with an oxide layer of Eu, at 3.6×10¹⁴ cations/cm²", "family": "thinner and thicker dipole layers between amorphous silica and largely crystalline hafnia", "design": {"dopant": "Eu", "codopant": null, "share": 50, "cations": 4}, "added_cations_1e14_per_cm2": {"Eu": 3.63}, "method": "Learned potentials made this structure. NEP89 quenched the two films, and PET-MAD relaxed them, and then, with every mass set to 25 u, melted the middle of the stack at 5000 K, held it at 3200 K for 4.5 ps, cooled it to 1400 K in 9 ps and then to 100 K, and relaxed it. r²SCAN in VASP at 420 eV (PAW, Γ point, dipole correction) then relaxed it for up to 12 steps, towards 0.12 eV/Å. Atoms tagged 0 stayed where the potentials put them, and those tagged 2 moved as one body. A threshold shift is the vacuum step of a blank, which is the same stack with a layer of HfO₂, less this stack's. The learned potential is poor for open 4f shells, so it melted Y in place of Eu, and only the DFT relaxation tells the two apart. There Eu is trivalent, with its 4f electrons held in the core, so their levels are left out of the gap. Our DFT code has no PAW file of Eu, Gd or Yb with 4f in the core, so VASP calculated these cells. The undoped ones are our DFT code's. The blank's layer has as many cations as this one. What HSE06 adds to the blank is taken from a blank with eight. No cell was tested for whether bonds still join the silica to the hafnia.", "check_against_measurements": "At this dose the method failed its check. With La, Al and Y, mean shifts from the blank were 0.165 V off, where predicting no shift gives 0.166, though the three came out in the measured order. From the stack with no layer, which wasn't the check's zero, they were 0.05 V off. The measured values were interpolated or scaled from other doses, and the other elements and quantities are unchecked at this one. No measured shift was compared for Eu.", "limits": "There is no silicon channel, gate metal or fixed charge, and the layer was put at the interface by hand. The potentials have no explicit long-range electrostatics. PET-MAD's energies favour large dipoles more than r²SCAN's do, so it probably exaggerates differences between layers. The slab's free faces can set its gap. The melt's height is fixed by an assumed volume for each oxide, which the added thickness mostly repeats.", "note": "This is one small glass. Its step scatters from glass to glass by 0.6 to 1.2 V, depending on the layer, so only the mean of many is a prediction. A state's shares are of its weight inside VASP's PAW spheres, and another division would give other shares.", "zero_of_the_shifts": "The blank only adds HfO₂ to HfO₂, which should shift nothing, yet its vacuum step lies 0.21 ± 0.05 V from that of the stack with no layer, for an unknown cause. So the zero of these shifts is unsure by about that much, and those from the blank were mostly more negative than the measured ones.", "threshold_shift_of_all_cells_V": {"mean": -0.26, "standard_error": 0.078, "cells": 127, "mean_from_the_stack_with_no_layer": -0.049}, "r2SCAN": {"vacuum_step_hafnia_less_silica_eV": -1.067, "slab_gap_eV": 4.432, "highest_filled_state_shares": {"Si": 0.0, "O": 0.93, "Hf": 0.05, "Eu": 0.01}, "lowest_empty_state_shares": {"Si": 0.0, "O": 0.14, "Hf": 0.86, "Eu": 0.0}, "threshold_shift_V": -0.267, "largest_force_left_eV_per_angstrom": 0.047, "dopants": {"Eu": {"effective_coordination_number": 4.32, "oxygen_bond_angstrom": 2.252, "share_of_its_oxygens_on_Si": 0.69, "share_of_its_oxygens_on_Hf": 0.44}}, "Si_O_Si_bridges": 39, "oxygens_on_one_Si": 18, "O_O_bonds": 0}, "structure_from_the_learned_potentials": {"cell_angstrom": [10.5, 10.5, 28.0], "elements": "Si O O Si Si O O O O Si O O O Si O Si O Si O O O O Si O Si Si Si Si O O Si O O O Si Si Si Si O O O O Si O O O Si O O O O O O O O Si O O O O O O O O O Si O Si O Si O Si O O O Hf O O Hf O Hf Hf Hf O O Hf Hf O Hf O O O Hf O Hf O O O O O Hf Hf O O Hf O Hf O O O O O O Hf Hf O O Hf O O O O O Hf O Hf O O O Hf O Hf O O O Hf Hf O O Hf O O O O O O Eu O Eu Eu O O O Eu", "tags": "0111101011101010110111000111001100110100100001010011111111011110001000012122112121212112222112111121222122111121111221221211222222122112121121211111111111", "positions_angstrom": [[6.169, 8.598, 8.501], [1.852, 9.692, 15.324], [10.069, 3.253, 9.653], [1.341, 8.142, 15.309], [9.105, 6.511, 11.963], [3.147, 6.063, 6.742], [1.274, 5.199, 10.813], [7.966, 6.501, 5.999], [5.276, 8.086, 9.762], [6.168, 10.026, 12.971], [9.806, 1.667, 16.808], [3.481, 0.656, 8.162], [6.996, 5.702, 15.412], [1.668, 5.991, 7.432], [7.64, 10.282, 12.173], [1.436, 3.488, 6.133], [0.262, 9.572, 17.534], [1.274, 1.615, 12.57], [7.749, 8.847, 8.693], [1.839, 6.276, 18.949], [4.952, 9.554, 11.899], [3.168, 5.088, 13.138], [9.06, 3.06, 6.479], [9.16, 4.525, 7.123], [2.323, 1.757, 8.35], [0.096, 4.074, 10.962], [8.782, 0.91, 11.794], [2.479, 6.16, 10.347], [2.502, 4.258, 5.12], [5.231, 5.897, 5.342], [8.902, 7.93, 9.395], [9.377, 4.929, 11.607], [0.892, 1.212, 8.871], [1.892, 6.64, 8.912], [4.562, 8.14, 11.209], [9.399, 3.228, 16.469], [6.396, 6.218, 6.486], [3.017, 5.923, 14.521], [6.425, 4.864, 7.423], [9.197, 1.808, 7.512], [4.986, 7.013, 12.239], [5.918, 7.503, 7.342], [6.14, 3.351, 6.846], [2.119, 2.193, 6.797], [5.834, 2.175, 7.916], [2.883, 2.738, 9.528], [3.899, 4.96, 5.77], [3.857, 5.334, 10.608], [10.445, 3.09, 5.538], [4.702, 3.563, 6.097], [2.878, 7.741, 10.971], [2.421, 1.003, 11.467], [10.434, 7.371, 12.217], [0.705, 3.01, 12.014], [5.834, 4.779, 12.706], [3.602, 1.986, 10.809], [8.356, 2.26, 12.495], [8.992, 0.941, 10.143], [7.493, 2.953, 5.964], [2.049, 1.729, 13.943], [8.28, 7.207, 10.734], [10.202, 8.792, 9.763], [9.313, 3.938, 15.02], [9.209, 6.753, 8.33], [0.376, 6.528, 6.512], [5.028, 0.92, 8.58], [2.33, 7.372, 14.239], [9.854, 1.72, 8.995], [5.696, 10.062, 8.08], [9.309, 6.097, 6.882], [1.32, 4.409, 7.493], [4.33, 4.69, 12.072], [7.344, 10.141, 21.062], [7.371, 8.884, 17.29], [2.09, 2.406, 22.828], [5.594, 3.777, 21.352], [8.173, 6.377, 13.308], [2.068, 5.124, 15.541], [3.846, 6.36, 22.455], [1.959, 1.128, 18.382], [2.093, 3.776, 21.355], [6.174, 6.753, 13.822], [9.093, 9.027, 21.355], [4.019, 8.783, 17.283], [5.596, 5.215, 22.879], [2.304, 9.942, 17.249], [0.38, 7.743, 18.609], [7.342, 7.615, 20.871], [0.346, 6.362, 22.455], [0.341, 7.614, 20.871], [9.093, 7.657, 22.828], [5.599, 3.429, 18.973], [3.672, 7.448, 18.761], [5.595, 10.465, 22.878], [3.833, 2.158, 18.639], [4.056, 0.76, 16.854], [0.219, 3.89, 17.287], [5.337, 0.827, 19.14], [2.09, 7.655, 22.83], [9.104, 0.996, 19.178], [2.093, 9.026, 21.356], [7.345, 6.362, 22.454], [3.838, 7.614, 20.872], [6.394, 8.716, 13.935], [0.344, 1.113, 22.453], [0.343, 10.14, 21.065], [0.246, 2.317, 18.787], [9.088, 3.491, 19.327], [2.183, 8.873, 19.188], [5.688, 3.322, 15.26], [0.34, 2.364, 20.869], [4.565, 6.097, 15.079], [2.094, 3.5, 19.194], [7.374, 2.4, 18.746], [7.502, 7.436, 18.713], [9.093, 10.465, 22.878], [3.837, 2.364, 20.869], [5.563, 4.826, 16.693], [0.345, 4.891, 21.066], [2.094, 10.464, 22.879], [7.902, 3.526, 17.084], [5.591, 2.407, 22.824], [3.993, 5.819, 17.669], [2.187, 4.821, 17.527], [2.096, 5.214, 22.88], [3.844, 1.113, 22.453], [9.091, 2.407, 22.824], [3.844, 4.89, 21.065], [5.591, 7.656, 22.827], [9.094, 3.778, 21.353], [5.614, 0.812, 13.764], [7.344, 1.113, 22.451], [3.843, 10.14, 21.065], [9.098, 8.797, 19.268], [9.321, 6.723, 17.771], [5.593, 9.028, 21.354], [5.627, 10.047, 17.696], [7.339, 2.366, 20.868], [3.67, 3.401, 17.024], [8.918, 10.299, 17.658], [9.095, 5.215, 22.878], [6.556, 5.917, 18.068], [7.344, 4.892, 21.063], [1.666, 7.621, 16.858], [7.17, 0.91, 17.318], [10.445, 0.512, 12.31], [0.894, 9.009, 11.42], [4.1, 3.054, 11.902], [7.349, 3.586, 13.834], [9.148, 6.179, 15.581], [5.612, 8.51, 19.206], [10.297, 7.86, 15.028], [4.905, 1.216, 10.19], [4.068, 1.904, 14.905]]}, "structure_after_r2SCAN": {"cell_angstrom": [10.5, 10.5, 28.0], "elements": "Si O O Si Si O O O O Si O O O Si O Si O Si O O O O Si O Si Si Si Si O O Si O O O Si Si Si Si O O O O Si O O O Si O O O O O O O O Si O O O O O O O O O Si O Si O Si O Si O O O Hf O O Hf O Hf Hf Hf O O Hf Hf O Hf O O O Hf O Hf O O O O O Hf Hf O O Hf O Hf O O O O O O Hf Hf O O Hf O O O O O Hf O Hf O O O Hf O Hf O O O Hf Hf O O Hf O O O O O O Eu O Eu Eu O O O Eu", "tags": "0111101011101010110111000111001100110100100001010011111111011110001000012122112121212112222112111121222122111121111221221211222222122112121121211111111111", "positions_angstrom": [[6.169, 8.598, 8.501], [1.993, 9.686, 15.147], [10.053, 3.25, 9.616], [1.454, 8.143, 15.124], [9.174, 6.534, 11.892], [3.147, 6.063, 6.742], [1.346, 5.12, 10.758], [7.966, 6.501, 5.999], [5.303, 8.057, 9.755], [6.23, 9.943, 12.939], [9.979, 1.491, 16.547], [3.481, 0.656, 8.162], [7.097, 5.522, 15.279], [1.668, 5.991, 7.432], [7.689, 10.171, 12.123], [1.436, 3.488, 6.133], [0.386, 9.507, 17.364], [1.227, 1.595, 12.525], [7.749, 8.847, 8.693], [1.918, 6.2, 18.703], [4.976, 9.494, 11.902], [3.237, 5.061, 13.047], [9.06, 3.06, 6.479], [9.16, 4.525, 7.123], [2.323, 1.757, 8.35], [0.109, 4.065, 10.914], [8.796, 0.821, 11.72], [2.538, 6.098, 10.312], [2.502, 4.258, 5.12], [5.231, 5.897, 5.342], [8.926, 7.959, 9.361], [9.411, 4.956, 11.527], [0.892, 1.212, 8.871], [1.892, 6.64, 8.912], [4.616, 8.075, 11.207], [9.589, 3.049, 16.195], [6.396, 6.218, 6.486], [3.094, 5.915, 14.414], [6.425, 4.864, 7.423], [9.197, 1.808, 7.512], [5.08, 6.925, 12.192], [5.918, 7.503, 7.342], [6.14, 3.351, 6.846], [2.119, 2.193, 6.797], [5.834, 2.175, 7.916], [2.899, 2.735, 9.525], [3.899, 4.96, 5.77], [3.93, 5.267, 10.527], [10.445, 3.09, 5.538], [4.702, 3.563, 6.097], [2.961, 7.654, 10.953], [2.43, 0.993, 11.46], [10.546, 7.338, 12.09], [0.685, 2.98, 11.952], [5.922, 4.72, 12.645], [3.61, 1.97, 10.803], [8.382, 2.181, 12.38], [8.987, 0.883, 10.08], [7.493, 2.953, 5.964], [1.942, 1.72, 13.918], [8.32, 7.256, 10.709], [10.239, 8.824, 9.659], [9.52, 3.785, 14.763], [9.209, 6.753, 8.33], [0.376, 6.528, 6.512], [5.028, 0.92, 8.58], [2.451, 7.372, 14.068], [9.854, 1.72, 8.995], [5.696, 10.062, 8.08], [9.309, 6.097, 6.882], [1.32, 4.409, 7.493], [4.42, 4.662, 12.005], [7.453, 10.031, 20.808], [7.478, 8.774, 17.056], [2.2, 2.296, 22.574], [5.704, 3.667, 21.099], [8.265, 6.442, 13.246], [2.069, 5.175, 15.416], [3.955, 6.251, 22.202], [2.072, 1.021, 18.224], [2.203, 3.666, 21.101], [6.266, 6.66, 13.776], [9.203, 8.917, 21.101], [4.154, 8.696, 17.075], [5.706, 5.106, 22.625], [2.422, 9.852, 17.081], [0.488, 7.673, 18.407], [7.452, 7.505, 20.617], [0.455, 6.252, 22.202], [0.45, 7.504, 20.617], [9.203, 7.547, 22.575], [5.715, 3.353, 18.57], [3.776, 7.359, 18.524], [5.705, 10.356, 22.624], [3.934, 2.048, 18.416], [4.152, 0.667, 16.729], [0.356, 3.727, 17.067], [5.527, 0.784, 18.909], [2.2, 7.546, 22.577], [9.199, 0.889, 18.906], [2.202, 8.916, 21.103], [7.455, 6.252, 22.201], [3.948, 7.504, 20.618], [6.428, 8.636, 13.907], [0.453, 1.003, 22.199], [0.453, 10.03, 20.811], [0.35, 2.18, 18.566], [9.192, 3.372, 19.076], [2.305, 8.774, 18.976], [5.665, 3.231, 15.213], [0.449, 2.254, 20.615], [4.634, 6.041, 14.991], [2.185, 3.394, 18.995], [7.498, 2.263, 18.48], [7.625, 7.36, 18.49], [9.203, 10.355, 22.625], [3.947, 2.254, 20.616], [5.636, 4.697, 16.618], [0.455, 4.781, 20.812], [2.204, 10.355, 22.625], [8.074, 3.312, 16.778], [5.701, 2.297, 22.57], [4.078, 5.673, 17.546], [2.255, 4.703, 17.358], [2.206, 5.104, 22.626], [3.954, 1.003, 22.2], [9.2, 2.297, 22.571], [3.954, 4.78, 20.811], [5.701, 7.547, 22.573], [9.204, 3.668, 21.099], [5.738, 0.769, 13.707], [7.454, 1.004, 22.198], [3.953, 10.03, 20.811], [9.199, 8.716, 19.033], [9.453, 6.636, 17.59], [5.703, 8.918, 21.1], [5.755, 9.955, 17.49], [7.449, 2.256, 20.614], [3.644, 3.275, 16.822], [9.036, 10.182, 17.387], [9.204, 5.106, 22.625], [6.69, 5.834, 17.89], [7.454, 4.783, 20.809], [1.813, 7.647, 16.676], [7.299, 0.787, 17.058], [10.45, 0.469, 12.234], [1.018, 9.027, 11.301], [4.145, 3.016, 11.898], [7.368, 3.408, 13.836], [9.33, 6.034, 15.393], [5.733, 8.438, 18.98], [10.407, 7.861, 14.876], [4.904, 1.184, 10.19], [4.034, 1.825, 14.763]]}, "run_times": ["melt and quench of 2 cells with the learned potential PET-MAD, 64 runs (154 atoms): 1,886 to 5,614 s each on 4 vCPUs (AMD EPYC, Intel Xeon).", "r²SCAN relaxation in VASP, 127 runs (154 atoms): 874 to 3,984 s each on 16 vCPUs (AMD EPYC, Intel Xeon).", "HSE06 single point in VASP, 4 runs (154 atoms): 1,485 to 1,872 s each on 16 vCPUs (AMD EPYC, Intel Xeon)."]}